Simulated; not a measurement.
{"material": "amorphous SiO₂/largely crystalline HfO₂ with an oxide layer of 75% V and 25% Ti", "family": "dipole layers between amorphous silica and largely crystalline hafnia", "design": {"dopant": "V", "codopant": "Ti", "share": 25}, "added_cations_1e14_per_cm2": {"Ti": 1.81, "V": 5.44}, "method": "Learned potentials made this structure. NEP89 quenched the two films, and PET-MAD relaxed them, and then, with every mass set to 25 u, melted the middle of the stack at 5000 K, held it at 3200 K for 4.5 ps, cooled it to 1400 K in 9 ps and then to 100 K, and relaxed it. r²SCAN at 500 eV (PAW, Γ point, dipole correction) then relaxed it for up to 12 steps, towards 0.12 eV/Å. Atoms tagged 0 stayed where the potentials put them, and those tagged 2 moved as one body. The undoped stacks' and crystalline oxides' values were calculated beforehand in the DFT code, with the same PAW files. A threshold shift is the vacuum step of a blank, which is the same stack with a layer of HfO₂, less this stack's.", "check_against_measurements": "This method missed its check: for six elements, differences between mean shifts were 0.32 V off, where 0.25 was allowed and predicting no change gives 0.44. That supports a large change's direction, and not its size. The other quantities are unchecked. Measured with Ti alone, in other stacks: about +0.25 V for 1 nm of its oxide (Maeng et al., Applied Physics Letters 96, 082905, 2010). No measured shift was compared for V.", "limits": "There is no silicon channel, gate metal or fixed charge, and the layer was put at the interface by hand. The potentials have no explicit long-range electrostatics. PET-MAD's energies favour large dipoles more than r²SCAN's do, so it probably exaggerates differences between layers. The slab's free faces can set its gap. The melt's height is fixed by an assumed volume for each oxide, which the added thickness mostly repeats.", "note": "This is one small glass. Its step scatters from glass to glass by 0.6 to 1.2 V, depending on the layer, so only the mean of many is a prediction. A state's shares are as the DFT code divides it among the atoms, and another division would give other shares.", "zero_of_the_shifts": "The blank only adds HfO₂ to HfO₂, which should shift nothing, yet its vacuum step lies 0.26 ± 0.05 V from that of the stack with no layer, for an unknown cause. So the zero of these shifts is unsure by about that much, and those from the blank were mostly more negative than the measured ones. This layer's mean shift is negative from the blank and positive from the stack with no layer, so the calculation doesn't show which way it moves a threshold.", "threshold_shift_of_all_cells_V": {"mean": -0.222, "standard_error": 0.061, "cells": 125, "mean_from_the_stack_with_no_layer": 0.061}, "r2SCAN": {"vacuum_step_hafnia_less_silica_eV": -0.874, "slab_gap_eV": 2.024, "highest_filled_state_shares": {"O": 0.93, "Si": 0.0, "Hf": 0.06, "Ti": 0.0, "V": 0.01}, "lowest_empty_state_shares": {"O": 0.25, "Si": 0.02, "Hf": 0.0, "Ti": 0.0, "V": 0.72}, "threshold_shift_V": -0.948, "largest_force_left_eV_per_angstrom": 0.091, "dopants": {"Ti": {"effective_coordination_number": 3.98, "oxygen_bond_angstrom": 1.819, "share_of_its_oxygens_on_Si": 0.62, "share_of_its_oxygens_on_Hf": 0.38}, "V": {"effective_coordination_number": 3.87, "oxygen_bond_angstrom": 1.722, "share_of_its_oxygens_on_Si": 0.23, "share_of_its_oxygens_on_Hf": 0.55}}, "Si_O_Si_bridges": 43, "oxygens_on_one_Si": 10, "O_O_bonds": 0}, "structure_from_the_learned_potentials": {"cell_angstrom": [10.5, 10.5, 30.0], "elements": "O O Si O O O O O O Si Si Si Si O O Si O Si O O O Si Si O O Si O O Si O O O O Si O Si Si O O Si O O O O O O O O Si O O O Si O O O O Si Si Si Si O Si Si O O O O O Si O O Hf O O Hf O Hf Hf O O O Hf Hf O O Hf O Hf O Hf O O O Hf O Hf O O O O O Hf O O O O O O O O O O O O O O O O Hf O O Hf Hf O O O Hf O O Hf Hf O O O Hf O O Hf Hf O Hf Hf Hf O O Ti O O V O O O O O V V V V O V O O O O Ti O O O O O", "tags": "110010010100100011101110111010101001111001101001011001010110000100111010212121212121211122222212111112212222111211112111111211222211222212212122111111111111111111111111111", "positions_angstrom": [[3.0, 1.294, 14.384], [4.502, 8.114, 10.024], [0.344, 5.976, 6.311], [9.718, 9.804, 5.499], [4.387, 2.862, 10.642], [4.152, 6.838, 7.997], [7.251, 0.693, 5.383], [8.447, 5.825, 11.901], [0.529, 8.757, 7.618], [8.384, 10.136, 10.759], [0.458, 9.596, 8.99], [3.5, 6.407, 6.57], [5.334, 6.901, 10.764], [6.832, 5.11, 6.861], [0.654, 3.058, 8.042], [5.507, 4.121, 6.729], [6.99, 10.185, 9.888], [10.335, 8.244, 11.17], [7.907, 5.505, 9.253], [6.113, 8.684, 8.003], [1.842, 2.265, 10.211], [5.506, 3.759, 9.857], [8.216, 6.492, 10.482], [4.323, 5.068, 6.114], [5.486, 4.582, 15.962], [1.214, 8.095, 13.734], [6.939, 4.916, 13.808], [5.189, 3.599, 8.237], [0.524, 2.112, 9.322], [5.562, 2.706, 5.857], [6.884, 7.398, 10.646], [8.28, 10.356, 7.587], [8.266, 1.04, 11.549], [6.818, 10.139, 8.27], [4.544, 0.043, 5.467], [3.035, 2.265, 11.272], [6.398, 5.617, 15.166], [8.301, 2.352, 15.322], [9.437, 9.743, 9.603], [5.759, 1.071, 6.02], [3.595, 9.379, 7.618], [4.746, 6.948, 12.26], [6.978, 3.155, 10.357], [9.48, 6.137, 7.24], [5.524, 6.962, 14.887], [8.721, 3.647, 7.591], [3.735, 7.748, 5.608], [1.107, 8.918, 10.305], [0.486, 8.895, 5.984], [9.489, 5.456, 14.267], [9.631, 7.189, 10.151], [1.92, 6.02, 6.788], [4.563, 8.34, 8.422], [9.674, 2.554, 10.117], [1.916, 9.595, 5.539], [5.285, 5.334, 10.278], [0.292, 7.362, 5.414], [3.033, 0.021, 13.33], [8.353, 2.592, 11.094], [8.717, 0.44, 6.115], [3.476, 9.358, 5.989], [0.119, 4.393, 5.832], [10.071, 3.192, 6.826], [8.421, 4.846, 13.162], [9.642, 1.796, 6.114], [0.574, 0.648, 8.614], [4.262, 9.53, 13.678], [3.211, 0.759, 11.883], [2.484, 3.218, 12.5], [8.234, 5.179, 7.728], [9.06, 9.089, 11.858], [5.866, 0.78, 7.617], [6.597, 5.82, 23.09], [1.06, 5.271, 18.875], [4.848, 6.934, 22.799], [6.648, 6.571, 19.214], [6.596, 4.447, 24.562], [4.804, 4.07, 20.571], [1.35, 3.157, 24.19], [6.686, 3.01, 20.786], [3.099, 4.448, 24.561], [6.677, 0.229, 20.945], [8.349, 8.407, 24.186], [2.98, 1.575, 19.11], [1.351, 9.662, 22.603], [1.272, 2.747, 18.72], [8.444, 4.008, 20.537], [10.224, 2.98, 20.712], [3.097, 5.82, 23.087], [3.098, 9.697, 24.562], [10.098, 0.574, 23.086], [10.098, 4.45, 24.563], [3.099, 2.007, 24.617], [6.599, 7.257, 24.615], [1.401, 9.305, 20.508], [1.35, 4.411, 22.606], [10.087, 6.679, 19.212], [10.124, 5.568, 20.962], [0.627, 7.499, 12.354], [10.198, 6.355, 16.949], [0.408, 2.122, 14.283], [8.347, 4.412, 22.607], [8.349, 3.156, 24.19], [10.142, 8.22, 20.565], [10.098, 2.009, 24.614], [3.098, 7.256, 24.612], [4.848, 1.685, 22.799], [10.098, 7.26, 24.614], [8.401, 7.92, 18.804], [2.836, 6.033, 17.099], [4.36, 7.388, 19.061], [8.347, 9.661, 22.602], [6.319, 7.829, 17.513], [9.918, 0.251, 20.788], [1.543, 7.894, 18.758], [2.953, 2.902, 20.656], [8.348, 6.936, 22.798], [3.154, 5.363, 20.961], [8.375, 5.431, 19.079], [6.704, 1.533, 19.298], [2.98, 8.243, 21.011], [8.443, 2.508, 19.062], [10.194, 1.488, 19.137], [6.598, 0.571, 23.089], [6.241, 10.116, 16.458], [3.337, 3.26, 17.552], [10.098, 9.7, 24.556], [1.35, 8.407, 24.186], [4.848, 9.658, 22.605], [1.35, 1.688, 22.799], [8.286, 9.325, 20.465], [1.41, 4.189, 20.554], [4.849, 4.409, 22.604], [6.599, 2.007, 24.616], [6.599, 9.698, 24.561], [4.849, 8.404, 24.188], [8.558, 8.503, 16.176], [8.348, 1.688, 22.798], [3.098, 0.571, 23.09], [1.651, 4.27, 17.212], [1.348, 6.937, 22.797], [4.663, 9.111, 20.642], [10.097, 5.822, 23.09], [4.849, 3.156, 24.188], [7.73, 6.102, 15.984], [3.595, 8.644, 16.797], [4.298, 7.692, 13.814], [9.976, 1.076, 17.112], [5.472, 4.879, 18.742], [7.486, 9.014, 17.325], [1.65, 9.666, 13.483], [8.688, 3.404, 12.464], [6.49, 5.555, 20.986], [3.228, 0.268, 20.837], [3.654, 0.806, 17.009], [9.368, 6.727, 15.583], [9.797, 2.205, 15.819], [4.649, 10.024, 17.166], [3.045, 7.424, 17.977], [6.338, 2.239, 17.375], [1.993, 2.701, 14.102], [6.521, 8.164, 20.527], [4.858, 2.364, 19.315], [7.927, 10.336, 18.668], [2.564, 7.294, 14.156], [5.184, 3.545, 17.42], [1.408, 0.196, 19.038], [4.957, 10.177, 18.864], [10.367, 3.676, 16.523], [0.043, 7.87, 14.817], [2.206, 3.94, 15.166]]}, "structure_after_r2SCAN": {"cell_angstrom": [10.5, 10.5, 30.0], "elements": "O O Si O O O O O O Si Si Si Si O O Si O Si O O O Si Si O O Si O O Si O O O O Si O Si Si O O Si O O O O O O O O Si O O O Si O O O O Si Si Si Si O Si Si O O O O O Si O O Hf O O Hf O Hf Hf O O O Hf Hf O O Hf O Hf O Hf O O O Hf O Hf O O O O O Hf O O O O O O O O O O O O O O O O Hf O O Hf Hf O O O Hf O O Hf Hf O O O Hf O O Hf Hf O Hf Hf Hf O O Ti O O V O O O O O V V V V O V O O O O Ti O O O O O", "tags": "110010010100100011101110111010101001111001101001011001010110000100111010212121212121211122222212111112212222111211112111111211222211222212212122111111111111111111111111111", "positions_angstrom": [[3.133, 1.123, 14.409], [4.519, 8.086, 10.027], [0.344, 5.976, 6.311], [9.718, 9.804, 5.499], [4.381, 2.813, 10.635], [4.152, 6.838, 7.997], [7.251, 0.693, 5.383], [8.451, 5.788, 11.942], [0.529, 8.757, 7.618], [8.395, 10.111, 10.752], [0.458, 9.596, 8.99], [3.5, 6.407, 6.57], [5.352, 6.86, 10.754], [6.832, 5.11, 6.861], [0.654, 3.058, 8.042], [5.507, 4.121, 6.729], [6.996, 10.17, 9.886], [10.359, 8.208, 11.184], [7.934, 5.476, 9.264], [6.113, 8.684, 8.003], [1.831, 2.227, 10.261], [5.502, 3.722, 9.86], [8.236, 6.445, 10.513], [4.323, 5.068, 6.114], [5.675, 4.407, 16.121], [1.261, 8.002, 13.756], [6.998, 4.818, 13.871], [5.189, 3.599, 8.237], [0.533, 2.111, 9.33], [5.562, 2.706, 5.857], [6.902, 7.355, 10.655], [8.28, 10.356, 7.587], [8.284, 1.012, 11.539], [6.818, 10.139, 8.27], [4.544, 0.043, 5.467], [3.053, 2.187, 11.302], [6.474, 5.485, 15.256], [8.438, 2.319, 15.471], [9.432, 9.722, 9.582], [5.759, 1.071, 6.02], [3.595, 9.379, 7.618], [4.791, 6.848, 12.26], [6.977, 3.125, 10.363], [9.48, 6.137, 7.24], [5.535, 6.782, 14.967], [8.721, 3.647, 7.591], [3.735, 7.748, 5.608], [1.106, 8.905, 10.302], [0.486, 8.895, 5.984], [9.559, 5.356, 14.3], [9.647, 7.148, 10.18], [1.92, 6.02, 6.788], [4.563, 8.34, 8.422], [9.671, 2.544, 10.103], [1.916, 9.595, 5.539], [5.294, 5.298, 10.257], [0.292, 7.362, 5.414], [3.116, -0.114, 13.312], [8.36, 2.567, 11.094], [8.717, 0.44, 6.115], [3.476, 9.358, 5.989], [0.119, 4.393, 5.832], [10.071, 3.192, 6.826], [8.472, 4.79, 13.201], [9.642, 1.796, 6.114], [0.574, 0.648, 8.614], [4.33, 9.368, 13.631], [3.25, 0.66, 11.871], [2.559, 3.084, 12.59], [8.234, 5.179, 7.728], [9.087, 9.072, 11.847], [5.866, 0.78, 7.617], [6.729, 5.533, 23.272], [1.188, 5.065, 19.019], [4.98, 6.647, 22.981], [6.779, 6.336, 19.394], [6.728, 4.16, 24.744], [4.94, 3.82, 20.749], [1.482, 2.87, 24.372], [6.815, 2.756, 20.983], [3.231, 4.161, 24.743], [6.808, -0.031, 21.123], [8.481, 8.12, 24.368], [3.117, 1.358, 19.278], [1.483, 9.375, 22.786], [1.411, 2.538, 18.862], [8.571, 3.764, 20.714], [10.371, 2.732, 20.878], [3.229, 5.533, 23.27], [3.23, 9.41, 24.744], [10.23, 0.287, 23.268], [10.23, 4.163, 24.745], [3.23, 1.72, 24.799], [6.73, 6.97, 24.797], [1.538, 9.066, 20.682], [1.482, 4.124, 22.788], [10.202, 6.437, 19.371], [10.254, 5.311, 21.126], [0.641, 7.459, 12.367], [10.276, 6.229, 17.048], [0.552, 1.994, 14.439], [8.478, 4.125, 22.789], [8.481, 2.869, 24.372], [10.29, 7.963, 20.728], [10.23, 1.722, 24.796], [3.229, 6.969, 24.795], [4.98, 1.398, 22.982], [10.23, 6.973, 24.796], [8.527, 7.689, 18.985], [2.98, 5.824, 17.242], [4.48, 7.174, 19.217], [8.479, 9.374, 22.784], [6.464, 7.581, 17.681], [10.041, -0.002, 20.96], [1.704, 7.695, 18.907], [3.068, 2.65, 20.826], [8.48, 6.649, 22.981], [3.292, 5.105, 21.133], [8.506, 5.194, 19.244], [6.828, 1.298, 19.494], [3.104, 7.991, 21.183], [8.568, 2.272, 19.264], [10.335, 1.277, 19.316], [6.73, 0.284, 23.272], [6.373, 9.9, 16.626], [3.508, 3.052, 17.741], [10.23, 9.413, 24.738], [1.481, 8.12, 24.368], [4.98, 9.371, 22.787], [1.482, 1.401, 22.981], [8.42, 9.072, 20.644], [1.542, 3.968, 20.717], [4.981, 4.122, 22.786], [6.731, 1.72, 24.798], [6.731, 9.411, 24.743], [4.981, 8.117, 24.37], [8.704, 8.355, 16.363], [8.48, 1.401, 22.98], [3.23, 0.284, 23.272], [1.838, 4.063, 17.377], [1.48, 6.65, 22.98], [4.784, 8.865, 20.814], [10.229, 5.535, 23.272], [4.981, 2.869, 24.37], [7.825, 6.011, 16.019], [3.724, 8.463, 16.946], [4.352, 7.538, 13.838], [10.078, 0.978, 17.258], [5.62, 4.651, 18.922], [7.6, 8.808, 17.501], [1.712, 9.568, 13.496], [8.715, 3.36, 12.466], [6.636, 5.292, 21.159], [3.356, 0.006, 21.012], [3.788, 0.619, 17.156], [9.471, 6.613, 15.671], [9.927, 2.11, 15.965], [4.775, 9.832, 17.329], [3.185, 7.226, 18.119], [6.486, 2.015, 17.561], [2.139, 2.548, 14.213], [6.644, 7.913, 20.709], [4.993, 2.13, 19.503], [8.045, 10.096, 18.845], [2.605, 7.176, 14.146], [5.354, 3.343, 17.571], [1.533, -0.01, 19.221], [5.068, 9.96, 19.031], [10.546, 3.573, 16.634], [0.122, 7.765, 14.874], [2.454, 3.715, 15.33]]}, "run_times": ["melt and quench of 2 cells with the learned potential PET-MAD, 64 runs (171 atoms): 2,806 to 5,474 s each on 4 vCPUs (AMD EPYC, Intel Xeon).", "r²SCAN relaxation, 127 runs (171 atoms): 115 to 875 s each on 16 vCPUs (AMD EPYC, Intel Xeon).", "HSE06 single point, 4 runs (171 atoms): 516 to 1,240 s each on 16 vCPUs (AMD EPYC, Intel Xeon)."]}